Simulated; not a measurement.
{"series": "Ions by the loss of Me from MMe2(NH2), in the gas", "what_changes": "the central atom, M", "about": "These values are gathered from the members' own records, and the series may have further members that aren't given here. A pair of members is compared in the methods that have both. The methods disagree on it if two put it in opposite orders, each by more than any stated margin, and it's otherwise too close to tell if one is within that margin. Signs are counted likewise. A percentage is null where the mean size is within the margin. Agreement between methods doesn't show that they're right.", "quantities": [{"quantity": "the threshold at 0 K of dissociative attachment, with the electron on what is lost, in eV", "methods_and_checks": ["A threshold is the least energy that an electron has to bring for the parts at rest, with no barrier or resonance calculated, and a negative one means that the step gives out energy. Single points in PySCF, in a triple-zeta basis with diffuse functions (quadruple zeta for CCSD(T)), on ωB97X-D3(BJ) structures, with a shared spin–orbit shift and, unless the value is vertical, zero-point energy. A member may never have been made. Each ion has the lowest form that any start reached. Other isomers weren't searched for, and may lie lower. Thresholds of attachment aren't checked against measurements."], "members": [{"member": "e⁻ + BMe2(NH2) → BMe(NH2) + CH3⁻", "ωB97M-V": 4.45, "PBE0-D3(BJ)": 4.37, "r²SCAN-D4": 4.2, "B2GP-PLYP-D3(BJ)": 4.39, "CCSD(T)": 4.36}, {"member": "e⁻ + AlMe2(NH2) → AlMe(NH2) + CH3⁻", "ωB97M-V": 3.64, "PBE0-D3(BJ)": 3.5, "r²SCAN-D4": 3.42, "B2GP-PLYP-D3(BJ)": 3.55, "CCSD(T)": 3.52}, {"member": "e⁻ + GaMe2(NH2) → GaMe(NH2) + CH3⁻", "ωB97M-V": 3.24, "PBE0-D3(BJ)": 3.25, "r²SCAN-D4": 3.15, "B2GP-PLYP-D3(BJ)": 3.28, "CCSD(T)": 3.26}, {"member": "e⁻ + InMe2(NH2) → InMe(NH2) + CH3⁻", "ωB97M-V": 2.72, "PBE0-D3(BJ)": 2.71, "r²SCAN-D4": 2.57, "B2GP-PLYP-D3(BJ)": 2.72, "CCSD(T)": 2.69}, {"member": "e⁻ + SiMe2(NH2) → SiMe(NH2) + CH3⁻", "ωB97M-V": 1.91, "PBE0-D3(BJ)": 2.28, "r²SCAN-D4": 2.3, "B2GP-PLYP-D3(BJ)": 2.12, "CCSD(T)": 1.98}, {"member": "e⁻ + GeMe2(NH2) → GeMe(NH2) + CH3⁻", "ωB97M-V": 1.38, "PBE0-D3(BJ)": 1.62, "r²SCAN-D4": 1.59, "B2GP-PLYP-D3(BJ)": 1.51, "CCSD(T)": 1.41}, {"member": "e⁻ + SnMe2(NH2) → SnMe(NH2) + CH3⁻", "ωB97M-V": 1.18, "PBE0-D3(BJ)": 1.34, "r²SCAN-D4": 1.31, "B2GP-PLYP-D3(BJ)": 1.18, "CCSD(T)": 1.14}], "agreement": {"margin": 0.05, "all methods": {"on_each_member's_sign": {"agree": 7, "disagree": 0}, "on_each_pair's_order": {"agree": 21, "disagree": 0}}, "PBE0-D3(BJ) against ωB97M-V": {"on_each_member's_sign": {"agree": 7, "disagree": 0}, "on_each_pair's_order": {"agree": 21, "disagree": 0}, "mean_difference": 0.0786, "mean_absolute_difference_as_percent_of_the_mean_size": 5.5, "mean_absolute_difference_in_changes_between_members_as_percent_of_their_mean_size": 14.9}, "r²SCAN-D4 against ωB97M-V": {"on_each_member's_sign": {"agree": 7, "disagree": 0}, "on_each_pair's_order": {"agree": 21, "disagree": 0}, "mean_difference": 0.00286, "mean_absolute_difference_as_percent_of_the_mean_size": 7.8, "mean_absolute_difference_in_changes_between_members_as_percent_of_their_mean_size": 19.5}, "B2GP-PLYP-D3(BJ) against ωB97M-V": {"on_each_member's_sign": {"agree": 7, "disagree": 0}, "on_each_pair's_order": {"agree": 21, "disagree": 0}, "mean_difference": 0.0329, "mean_absolute_difference_as_percent_of_the_mean_size": 2.9, "mean_absolute_difference_in_changes_between_members_as_percent_of_their_mean_size": 8.4}, "CCSD(T) against ωB97M-V": {"on_each_member's_sign": {"agree": 7, "disagree": 0}, "on_each_pair's_order": {"agree": 21, "disagree": 0}, "mean_difference": -0.0229, "mean_absolute_difference_as_percent_of_the_mean_size": 2.2, "mean_absolute_difference_in_changes_between_members_as_percent_of_their_mean_size": 5.6}}}, {"quantity": "the threshold at 0 K of dissociative ionisation, in eV", "methods_and_checks": ["A threshold is the least energy that an electron has to bring for the parts at rest, with no barrier or resonance calculated, and a negative one means that the step gives out energy. Single points in PySCF, in a triple-zeta basis with diffuse functions (quadruple zeta for CCSD(T)), on ωB97X-D3(BJ) structures, with a shared spin–orbit shift and, unless the value is vertical, zero-point energy. A member may never have been made. Each ion has the lowest form that any start reached. Other isomers weren't searched for, and may lie lower. The check that follows covers only the members that are marked as within it. On 16 measured thresholds of dissociative ionisation (of halomethanes, three hydrides and three carbonyls), ωB97M-V is off by a mean of 0.25 eV (2.1%), which passes the limit of 3% that was set beforehand, as do its trends."], "members": [{"member": "e⁻ + BMe2(NH2) → BMe(NH2)⁺ + CH3 + 2 e⁻", "ωB97M-V": 10.43, "PBE0-D3(BJ)": 10.46, "r²SCAN-D4": 10.28, "B2GP-PLYP-D3(BJ)": 10.39, "CCSD(T)": 10.54}, {"member": "e⁻ + AlMe2(NH2) → AlMe(NH2)⁺ + CH3 + 2 e⁻", "ωB97M-V": 9.93, "PBE0-D3(BJ)": 9.89, "r²SCAN-D4": 9.82, "B2GP-PLYP-D3(BJ)": 9.86, "CCSD(T)": 9.99}, {"member": "e⁻ + GaMe2(NH2) → GaMe(NH2)⁺ + CH3 + 2 e⁻", "ωB97M-V": 9.52, "PBE0-D3(BJ)": 9.45, "r²SCAN-D4": 9.4, "B2GP-PLYP-D3(BJ)": 9.47, "CCSD(T)": 9.62}, {"member": "e⁻ + InMe2(NH2) → InMe(NH2)⁺ + CH3 + 2 e⁻", "ωB97M-V": 8.98, "PBE0-D3(BJ)": 8.84, "r²SCAN-D4": 8.75, "B2GP-PLYP-D3(BJ)": 8.87, "CCSD(T)": 9.0}, {"member": "e⁻ + SiMe2(NH2) → SiMe(NH2)⁺ + CH3 + 2 e⁻", "ωB97M-V": 9.9, "PBE0-D3(BJ)": 9.96, "r²SCAN-D4": 9.82, "B2GP-PLYP-D3(BJ)": 9.87, "CCSD(T)": 10.0}, {"member": "e⁻ + GeMe2(NH2) → GeMe(NH2)⁺ + CH3 + 2 e⁻", "ωB97M-V": 9.6, "PBE0-D3(BJ)": 9.6, "r²SCAN-D4": 9.5, "B2GP-PLYP-D3(BJ)": 9.57, "CCSD(T)": 9.69}, {"member": "e⁻ + SnMe2(NH2) → SnMe(NH2)⁺ + CH3 + 2 e⁻", "ωB97M-V": 9.24, "PBE0-D3(BJ)": 9.17, "r²SCAN-D4": 9.06, "B2GP-PLYP-D3(BJ)": 9.13, "CCSD(T)": 9.27}], "agreement": {"margin": 0.05, "all methods": {"on_each_member's_sign": {"agree": 7, "disagree": 0}, "on_each_pair's_order": {"agree": 20, "disagree": 0, "too_close_to_tell": 1}}, "PBE0-D3(BJ) against ωB97M-V": {"on_each_member's_sign": {"agree": 7, "disagree": 0}, "on_each_pair's_order": {"agree": 20, "disagree": 0, "too_close_to_tell": 1}, "mean_difference": -0.0329, "mean_absolute_difference_as_percent_of_the_mean_size": 0.6, "mean_absolute_difference_in_changes_between_members_as_percent_of_their_mean_size": 14.2}, "r²SCAN-D4 against ωB97M-V": {"on_each_member's_sign": {"agree": 7, "disagree": 0}, "on_each_pair's_order": {"agree": 20, "disagree": 0, "too_close_to_tell": 1}, "mean_difference": -0.139, "mean_absolute_difference_as_percent_of_the_mean_size": 1.4, "mean_absolute_difference_in_changes_between_members_as_percent_of_their_mean_size": 10.6}, "B2GP-PLYP-D3(BJ) against ωB97M-V": {"on_each_member's_sign": {"agree": 7, "disagree": 0}, "on_each_pair's_order": {"agree": 20, "disagree": 0, "too_close_to_tell": 1}, "mean_difference": -0.0629, "mean_absolute_difference_as_percent_of_the_mean_size": 0.7, "mean_absolute_difference_in_changes_between_members_as_percent_of_their_mean_size": 7.0}, "CCSD(T) against ωB97M-V": {"on_each_member's_sign": {"agree": 7, "disagree": 0}, "on_each_pair's_order": {"agree": 20, "disagree": 0, "too_close_to_tell": 1}, "mean_difference": 0.0729, "mean_absolute_difference_as_percent_of_the_mean_size": 0.8, "mean_absolute_difference_in_changes_between_members_as_percent_of_their_mean_size": 7.4}}}, {"quantity": "the threshold at 0 K of dissociative attachment, with the electron on what remains, in eV", "methods_and_checks": ["A threshold is the least energy that an electron has to bring for the parts at rest, with no barrier or resonance calculated, and a negative one means that the step gives out energy. Single points in PySCF, in a triple-zeta basis with diffuse functions (quadruple zeta for CCSD(T)), on ωB97X-D3(BJ) structures, with a shared spin–orbit shift and, unless the value is vertical, zero-point energy. A member may never have been made. Each ion has the lowest form that any start reached. Other isomers weren't searched for, and may lie lower. Thresholds of attachment aren't checked against measurements."], "members": [{"member": "e⁻ + BMe2(NH2) → BMe(NH2)⁻ + CH3", "ωB97M-V": 4.5, "PBE0-D3(BJ)": 4.44, "r²SCAN-D4": 4.24, "B2GP-PLYP-D3(BJ)": 4.41, "CCSD(T)": 4.3}, {"member": "e⁻ + AlMe2(NH2) → AlMe(NH2)⁻ + CH3", "ωB97M-V": 2.7, "PBE0-D3(BJ)": 2.6, "r²SCAN-D4": 2.53, "B2GP-PLYP-D3(BJ)": 2.65, "CCSD(T)": 2.57}, {"member": "e⁻ + GaMe2(NH2) → GaMe(NH2)⁻ + CH3", "ωB97M-V": 2.12, "PBE0-D3(BJ)": 2.11, "r²SCAN-D4": 1.95, "B2GP-PLYP-D3(BJ)": 2.12, "CCSD(T)": 2.1}, {"member": "e⁻ + InMe2(NH2) → InMe(NH2)⁻ + CH3", "note": "InMe(NH2)⁻ keeps 1 imaginary mode, of up to 123i cm⁻¹, which pushing the atoms that way didn't remove.", "ωB97M-V": 1.29, "PBE0-D3(BJ)": 1.24, "r²SCAN-D4": 1.03, "B2GP-PLYP-D3(BJ)": 1.18, "CCSD(T)": 1.19}, {"member": "e⁻ + GeMe2(NH2) → GeMe(NH2)⁻ + CH3", "ωB97M-V": 1.53, "PBE0-D3(BJ)": 1.53, "r²SCAN-D4": 1.37, "B2GP-PLYP-D3(BJ)": 1.54, "CCSD(T)": 1.49}, {"member": "e⁻ + SnMe2(NH2) → SnMe(NH2)⁻ + CH3", "ωB97M-V": 0.92, "PBE0-D3(BJ)": 0.88, "r²SCAN-D4": 0.72, "B2GP-PLYP-D3(BJ)": 0.84, "CCSD(T)": 0.83}], "agreement": {"margin": 0.05, "all methods": {"on_each_member's_sign": {"agree": 6, "disagree": 0}, "on_each_pair's_order": {"agree": 15, "disagree": 0}}, "PBE0-D3(BJ) against ωB97M-V": {"on_each_member's_sign": {"agree": 6, "disagree": 0}, "on_each_pair's_order": {"agree": 15, "disagree": 0}, "mean_difference": -0.0433, "mean_absolute_difference_as_percent_of_the_mean_size": 2.0, "mean_absolute_difference_in_changes_between_members_as_percent_of_their_mean_size": 2.9}, "r²SCAN-D4 against ωB97M-V": {"on_each_member's_sign": {"agree": 6, "disagree": 0}, "on_each_pair's_order": {"agree": 15, "disagree": 0}, "mean_difference": -0.203, "mean_absolute_difference_as_percent_of_the_mean_size": 9.3, "mean_absolute_difference_in_changes_between_members_as_percent_of_their_mean_size": 3.5}, "B2GP-PLYP-D3(BJ) against ωB97M-V": {"on_each_member's_sign": {"agree": 6, "disagree": 0}, "on_each_pair's_order": {"agree": 15, "disagree": 0}, "mean_difference": -0.0533, "mean_absolute_difference_as_percent_of_the_mean_size": 2.6, "mean_absolute_difference_in_changes_between_members_as_percent_of_their_mean_size": 4.0}, "CCSD(T) against ωB97M-V": {"on_each_member's_sign": {"agree": 6, "disagree": 0}, "on_each_pair's_order": {"agree": 15, "disagree": 0}, "mean_difference": -0.0967, "mean_absolute_difference_as_percent_of_the_mean_size": 4.4, "mean_absolute_difference_in_changes_between_members_as_percent_of_their_mean_size": 5.2}}}]}